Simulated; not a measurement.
{"formula": "CoIrZn6", "space_group": "Pmm2", "property": "relaxed structure and formation energy", "method": {"name": "r²SCAN", "program": "dft", "known_error": "On magnetic metals in our tests, it missed measured formation enthalpies by 0.08 eV per atom and volumes by 2% on average. Its competing phases and elements may have used any of our builds. Put on one zero, their energies agreed within 0.13 meV per atom in nine of ten, but about one magnetic run in fifty ended in another state."}, "notes": ["A learned potential took the relaxation's first steps, and DFT finished it. No distortion of lower symmetry was looked for, except any that an order of spins or orbitals brings, so the crystal may be unstable against one.", "The values with spin–orbit coupling rest on a further run, with no atom moved and the spins started along c. All the others leave it out.", "The hull is built from a list of measured and predicted phases of these elements, in the same method. Most of those were relaxed by a learned potential and then loosely by DFT, which in a few left the potential's cell as it was.", "In our tests the cohesive energies of 22 transition metals missed by 0.4 eV per atom on average, and a compound carries its elements' errors in proportion.", "The states at the Fermi level are averaged over about 0.1 eV.", "A label such as Zn1 counts that element's sites, in the structure's order.", "The formation energy is relative to ferromagnetic fcc Co (lower in r²SCAN than its usual form), fcc Ir and hcp Zn.", "Our list of phases has no other structure of this formula, so none was compared.", "r²SCAN puts the magnetic metals Cr, Fe and Co too low in energy beside many of their compounds, so one that has been made can seem unstable, most of all where that element is among its competing phases. In our tests, the formation energies of CoSb, Co₂P, Zr₂Co, HfCo₂, FeGe, FeSi and Cr₃Si lay about 0.1 to 0.2 eV per atom above measured ones, but those of Pt's alloys with Cr or Fe (CrPt₃, FePt, FePt₃ and Fe₃Pt) lay about as far below.", "r²SCAN can give a metal moments that are too large, or that the real one lacks, and can choose the wrong order."], "caution": "Some of these results are doubtful; see the notes after them.", "structure": {"cell": {"a": 4.252, "b": 5.218, "c": 4.765}, "sites": [["Co", "1a", 0, 0, 0], ["Ir", "1d", 0.5, 0.5, 0.3219], ["Zn", "1b", 0, 0.5, 0.0049], ["Zn", "1c", 0.5, 0, 0.2922], ["Zn", "2g", 0, 0.2421, 0.4995], ["Zn", "2h", 0.5, 0.2504, 0.8173]], "relaxed_in": "r²SCAN", "before_relaxation": {"source": "a calculated one from the Open Quantum Materials Database", "space_group": "Pmm2", "cell": {"a": 4.262, "b": 5.29, "c": 4.798}, "sites": [["Co", "1a", 0, 0, 0], ["Ir", "1d", 0.5, 0.5, 0.3337], ["Zn", "1b", 0, 0.5, 0.0124], ["Zn", "1c", 0.5, 0, 0.3012], ["Zn", "2g", 0, 0.2413, 0.507], ["Zn", "2h", 0.5, 0.2479, 0.8298]]}}, "values": {"formation_energy_eV_per_atom": -0.124, "energy_above_hull_meV_per_atom": 66, "cohesive_energy_eV_per_atom": 2.71, "band_gap_eV": 0.0, "states_at_fermi_level_per_eV_per_atom": 0.36, "unenhanced_sommerfeld_coefficient_mJ_per_K2_per_mol_of_atoms": 0.86, "density_g_per_cm3": 10.11, "volume_Å3_per_atom": 13.22, "magnetic_order": "antiferromagnetic", "kind_of_order_is_decided_in_this_method": true, "net_moment_μB_per_formula_unit": 0.0, "formation_energy_with_spin_orbit_eV_per_atom": -0.119, "band_gap_with_spin_orbit_eV": 0.0, "states_at_fermi_level_with_spin_orbit_per_eV_per_atom": 0.37, "dimensions_of_bonding": 3, "is_polar": true, "nearest_neighbours_Å": {"Zn–Zn": 2.53, "Co–Zn": 2.54, "Ir–Zn": 2.61}, "neighbours": {"Co": "12 Zn at 2.54 to 2.70 Å [anticuboctahedron]", "Ir": "12 Zn at 2.61 to 2.73 Å [anticuboctahedron]", "Zn1": "2 Ir at 2.61 Å, 2 Co at 2.61 Å and 8 Zn (4 at 2.65, 2 at 2.71 and 2 at 2.76 Å) [anticuboctahedron]", "Zn2": "2 Co at 2.54 Å, 2 Ir at 2.61 Å and 8 Zn (2 at 2.61, 4 at 2.66 and 2 at 2.82 Å) [anticuboctahedron]", "Zn3": "8 Zn at 2.53 to 2.76 Å, 2 Ir at 2.65 Å and 2 Co at 2.69 and 2.70 Å [anticuboctahedron]", "Zn4": "8 Zn at 2.60 to 2.82 Å, 2 Co at 2.64 Å and 2 Ir at 2.70 and 2.73 Å [anticuboctahedron]"}, "shortest_distances_of_other_pairs_Å": {"Co–Ir": 3.7}, "lowest_mixture_of_other_formulas": [{"formula": "Ir2Zn11", "space_group": "I-43m", "share_of_atoms": 0.812, "formation_energy_eV_per_atom": -0.225, "structure_is_from": "the Materials Project"}, {"formula": "Co2Zn3", "space_group": "P4_132", "share_of_atoms": 0.104, "formation_energy_eV_per_atom": -0.069, "structure_is_from": "our own calculations"}, {"formula": "Co", "share_of_atoms": 0.083}], "energy_above_that_mixture_meV_per_atom": 66}, "notes_on_the_results": {"notes": ["In a separate calculation of its elastic constants at 0 K, a strain lowered the structure's energy, so it came out mechanically unstable. These values are for it undistorted."]}, "run_times": {"relaxation_and_ground_state": ["The learned potential PET-OMat, first guess at the structure, which DFT may not use (8 atoms): 6 s on 4 vCPUs (AMD EPYC).", "r²SCAN single point, 7 runs (8 atoms): from 11 s (300 k-points, light settings) to 35 s (360 k-points, spin-polarised, light settings) on 4 vCPUs (Intel Xeon), summing to 3.2 min.", "r²SCAN single point, 9 runs (spin-polarised): from 11 s (16 atoms, 168 k-points, light settings) to 65 s (16 atoms, 448 k-points) on 16 vCPUs, summing to 3.0 min.", "r²SCAN relaxation, 2 runs (spin-polarised): 19 s (8 atoms, 360 k-points, 6 steps) and 36 s (16 atoms, 180 k-points, 4 steps) on 16 vCPUs.", "r²SCAN single point with band energies (16 atoms, 448 k-points, bands at 185 k-points, spin-polarised): 60 s on 16 vCPUs (AMD EPYC).", "r²SCAN single point with density of states (16 atoms, 90 k-points, 720-point k-mesh for the density of states, spin-polarised): 39 s on 16 vCPUs (AMD EPYC).", "r²SCAN+SOC single point with density of states (16 atoms, 90 k-points, 720-point k-mesh for the density of states): 2.8 min on 16 vCPUs (Intel Xeon).", "Together these used 2.4 vCPU-hours."]}}